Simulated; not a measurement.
{"material": "amorphous SiO₂/largely crystalline HfO₂ with an oxide layer of 75% Ca and 25% Ra", "family": "dipole layers between amorphous silica and largely crystalline hafnia", "design": {"dopant": "Ca", "codopant": "Ra", "share": 25}, "added_cations_1e14_per_cm2": {"Ca": 5.44, "Ra": 1.81}, "method": "Learned potentials made this structure. NEP89 quenched the two films, and PET-MAD relaxed them, and then, with every mass set to 25 u, melted the middle of the stack at 5000 K, held it at 3200 K for 4.5 ps, cooled it to 1400 K in 9 ps and then to 100 K, and relaxed it. r²SCAN at 500 eV (PAW, Γ point, dipole correction) then relaxed it for up to 12 steps, towards 0.12 eV/Å. Atoms tagged 0 stayed where the potentials put them, and those tagged 2 moved as one body. The undoped stacks' and crystalline oxides' values were calculated beforehand in the DFT code, with the same PAW files. A threshold shift is the vacuum step of a blank, which is the same stack with a layer of HfO₂, less this stack's.", "check_against_measurements": "This method missed its check: for six elements, differences between mean shifts were 0.32 V off, where 0.25 was allowed and predicting no change gives 0.44. That supports a large change's direction, and not its size. The other quantities are unchecked. No measured shift was compared for Ca. No measured shift was compared for Ra.", "limits": "There is no silicon channel, gate metal or fixed charge, and the layer was put at the interface by hand. The potentials have no explicit long-range electrostatics. PET-MAD's energies favour large dipoles more than r²SCAN's do, so it probably exaggerates differences between layers. The slab's free faces can set its gap. The melt's height is fixed by an assumed volume for each oxide, which the added thickness mostly repeats.", "note": "This is one small glass. Its step scatters from glass to glass by 0.6 to 1.2 V, depending on the layer, so only the mean of many is a prediction. A state's shares are as the DFT code divides it among the atoms, and another division would give other shares.", "zero_of_the_shifts": "The blank only adds HfO₂ to HfO₂, which should shift nothing, yet its vacuum step lies 0.26 ± 0.05 V from that of the stack with no layer, for an unknown cause. So the zero of these shifts is unsure by about that much, and those from the blank were mostly more negative than the measured ones.", "threshold_shift_of_all_cells_V": {"mean": -1.107, "standard_error": 0.083, "cells": 127, "mean_from_the_stack_with_no_layer": -0.846}, "r2SCAN": {"vacuum_step_hafnia_less_silica_eV": -1.333, "slab_gap_eV": 3.473, "highest_filled_state_shares": {"O": 0.95, "Si": 0.02, "Hf": 0.0, "Ca": 0.03, "Ra": 0.0}, "lowest_empty_state_shares": {"O": 0.45, "Si": 0.01, "Hf": 0.44, "Ca": 0.01, "Ra": 0.09}, "threshold_shift_V": -0.26, "largest_force_left_eV_per_angstrom": 0.332, "dopants": {"Ca": {"effective_coordination_number": 4.92, "oxygen_bond_angstrom": 2.321, "share_of_its_oxygens_on_Si": 0.71, "share_of_its_oxygens_on_Hf": 0.29}, "Ra": {"effective_coordination_number": 4.79, "oxygen_bond_angstrom": 2.747, "share_of_its_oxygens_on_Si": 0.4, "share_of_its_oxygens_on_Hf": 0.6}}, "Si_O_Si_bridges": 43, "oxygens_on_one_Si": 10, "O_O_bonds": 0}, "structure_from_the_learned_potentials": {"cell_angstrom": [10.5, 10.5, 29.0], "elements": "O O O Si O O Si O O Si Si Si O O Si Si O Si O Si O Si Si Si O O Si O Si O O O Si Si O O Si O O Si O O Si O O O O O O O O O O Si O Si Si O O Si O O O O O O O O Si O O O O O O O Hf Hf Hf Hf Hf Hf O Hf O Hf O O O O Hf O Hf O O O Hf O O Hf O O O O O O Hf Hf O O O O Hf Hf O O O O O O O O O O Hf O O O O O Hf Hf Hf Hf O Hf O Hf O O O O O Hf Ca Ca O Ca Ra O O O Ca O Ra O Ca Ca O O", "tags": "1001000010000011101111011111001000101000010000101111001100011000011101012112222121111112122211222211221111112121212121112122212122112222121212211111111111111111", "positions_angstrom": [[1.083, 10.419, 12.926], [1.394, 6.51, 7.582], [8.62, 4.161, 5.324], [0.55, 6.858, 11.226], [8.257, 10.079, 8.864], [5.277, 7.773, 5.796], [3.845, 8.242, 6.364], [9.301, 0.424, 6.762], [4.585, 8.265, 10.395], [4.896, 7.31, 9.075], [1.675, 0.043, 8.95], [8.517, 4.153, 8.452], [9.757, 8.275, 7.496], [2.667, 0.768, 7.913], [8.499, 9.798, 10.481], [7.322, 2.194, 11.252], [4.781, 4.984, 14.495], [6.628, 7.547, 6.65], [4.574, 5.877, 9.649], [2.494, 10.341, 12.081], [4.041, 2.274, 10.1], [7.601, 8.784, 13.039], [4.367, 3.67, 6.367], [3.579, 7.596, 11.493], [8.962, 9.791, 13.291], [10.272, 5.437, 11.602], [8.804, 4.792, 11.342], [2.174, 6.893, 11.05], [2.022, 5.938, 6.199], [6.277, 7.185, 8.217], [7.661, 8.684, 11.348], [3.202, 4.806, 6.232], [3.911, 0.792, 6.902], [8.727, 9.536, 7.414], [6.505, 2.662, 9.826], [3.847, 7.892, 7.968], [10.48, 9.213, 13.388], [3.892, 2.138, 5.944], [4.679, 3.568, 7.956], [0.535, 7.675, 8.302], [0.061, 2.708, 6.493], [10.053, 9.793, 10.738], [7.195, 4.681, 5.995], [7.486, 8.92, 6.582], [1.434, 8.998, 8.546], [0.747, 5.16, 5.482], [6.264, 9.478, 13.584], [3.81, 9.864, 6.121], [10.487, 7.147, 9.737], [7.947, 0.757, 11.046], [7.599, 5.269, 12.238], [1.673, 2.713, 11.471], [7.202, 4.192, 7.532], [10.064, 4.243, 6.144], [7.923, 7.477, 13.924], [3.761, 5.131, 13.25], [5.148, 2.332, 8.885], [7.341, 6.294, 5.933], [0.371, 0.977, 8.749], [3.227, 2.529, 11.501], [2.181, 0.074, 10.493], [2.702, 7.331, 5.61], [9.688, 4.899, 7.595], [8.979, 2.593, 8.569], [5.714, 4.137, 5.517], [2.237, 5.226, 13.67], [3.985, 3.825, 12.226], [8.28, 4.979, 9.797], [9.943, 1.676, 7.617], [4.333, 6.482, 12.446], [5.21, 1.019, 7.898], [3.174, 8.91, 12.42], [10.039, 1.053, 23.676], [8.321, 9.785, 17.836], [3.338, 1.107, 16.071], [1.29, 3.446, 21.66], [3.042, 4.863, 22.141], [1.29, 2.201, 23.248], [8.296, 7.445, 23.251], [10.032, 5.642, 18.006], [6.542, 4.864, 22.14], [8.27, 3.209, 19.473], [4.787, 4.748, 18.045], [8.132, 8.65, 19.58], [9.929, 5.911, 16.07], [2.952, 0.576, 17.852], [4.838, 10.141, 18.004], [8.301, 8.695, 21.668], [10.049, 4.519, 19.888], [1.292, 5.974, 21.86], [10.043, 10.109, 22.154], [1.293, 8.695, 21.668], [1.316, 3.207, 19.48], [8.662, 7.092, 18.445], [10.046, 8.742, 23.63], [3.041, 8.744, 23.624], [8.291, 2.198, 23.246], [3.039, 3.496, 23.616], [0.969, 6.979, 18.578], [6.55, 6.006, 18.289], [10.04, 3.494, 23.621], [4.79, 0.725, 21.857], [10.03, 9.63, 19.955], [1.284, 9.826, 17.971], [6.582, 9.941, 19.976], [3.132, 7.447, 19.764], [4.814, 8.67, 19.48], [3.009, 6.048, 18.258], [4.793, 5.978, 21.853], [1.391, 4.502, 17.926], [6.539, 3.495, 23.612], [2.981, 4.589, 20.014], [3.039, 10.112, 22.15], [6.705, 0.706, 17.782], [3.046, 6.301, 23.669], [6.584, 4.593, 20.029], [8.293, 0.722, 21.862], [0.28, 7.812, 12.529], [3.049, 9.947, 19.969], [3.254, 2.191, 19.088], [3.041, 1.055, 23.672], [6.495, 7.424, 19.755], [1.289, 0.723, 21.863], [4.788, 3.451, 21.657], [6.541, 10.112, 22.149], [10.094, 1.965, 19.904], [6.543, 6.301, 23.668], [8.528, 1.832, 17.93], [8.297, 3.446, 21.66], [8.294, 5.974, 21.857], [10.075, 0.632, 18.417], [4.794, 3.446, 19.566], [4.79, 2.201, 23.242], [4.794, 7.448, 23.247], [10.042, 6.299, 23.673], [10.043, 4.861, 22.145], [6.4, 1.331, 16.053], [1.293, 7.446, 23.252], [1.09, 1.848, 17.836], [6.544, 8.743, 23.621], [2.805, 6.394, 16.343], [4.792, 8.7, 21.665], [6.539, 1.055, 23.67], [1.463, 8.618, 19.591], [1.126, 6.754, 14.86], [8.691, 8.001, 15.945], [0.21, 8.776, 14.915], [10.418, 1.437, 11.222], [7.544, 4.632, 14.734], [4.786, 7.297, 17.926], [3.478, 1.118, 12.468], [6.335, 2.188, 19.158], [4.857, 7.102, 15.578], [8.762, 3.11, 11.428], [2.299, 3.33, 15.585], [6.838, 6.521, 16.414], [5.448, 0.918, 14.067], [5.77, 4.807, 10.98], [6.416, 2.421, 12.521], [8.178, 4.548, 17.979]]}, "structure_after_r2SCAN": {"cell_angstrom": [10.5, 10.5, 29.0], "elements": "O O O Si O O Si O O Si Si Si O O Si Si O Si O Si O Si Si Si O O Si O Si O O O Si Si O O Si O O Si O O Si O O O O O O O O O O Si O Si Si O O Si O O O O O O O O Si O O O O O O O Hf Hf Hf Hf Hf Hf O Hf O Hf O O O O Hf O Hf O O O Hf O O Hf O O O O O O Hf Hf O O O O Hf Hf O O O O O O O O O O Hf O O O O O Hf Hf Hf Hf O Hf O Hf O O O O O Hf Ca Ca O Ca Ra O O O Ca O Ra O Ca Ca O O", "tags": "1001000010000011101111011111001000101000010000101111001100011000011101012112222121111112122211222211221111112121212121112122212122112222121212211111111111111111", "positions_angstrom": [[1.022, 10.527, 12.822], [1.394, 6.51, 7.582], [8.62, 4.161, 5.324], [0.569, 6.835, 11.181], [8.257, 10.079, 8.864], [5.277, 7.773, 5.796], [3.845, 8.242, 6.364], [9.301, 0.424, 6.762], [4.556, 8.296, 10.378], [4.896, 7.31, 9.075], [1.675, 0.043, 8.95], [8.517, 4.153, 8.452], [9.757, 8.275, 7.496], [2.667, 0.768, 7.913], [8.478, 9.84, 10.464], [7.327, 2.244, 11.205], [5.073, 4.91, 14.258], [6.628, 7.547, 6.65], [4.65, 5.889, 9.715], [2.472, 10.408, 12.054], [4.017, 2.237, 10.059], [7.41, 9.028, 12.914], [4.367, 3.67, 6.367], [3.569, 7.639, 11.494], [8.883, 9.832, 13.233], [10.386, 5.379, 11.536], [8.88, 4.797, 11.35], [2.189, 6.898, 11.04], [2.022, 5.938, 6.199], [6.277, 7.185, 8.217], [7.58, 8.75, 11.26], [3.202, 4.806, 6.232], [3.911, 0.792, 6.902], [8.727, 9.536, 7.414], [6.51, 2.673, 9.789], [3.847, 7.892, 7.968], [10.417, 9.279, 13.194], [3.892, 2.138, 5.944], [4.679, 3.568, 7.956], [0.535, 7.675, 8.302], [0.061, 2.708, 6.493], [10.027, 9.804, 10.782], [7.195, 4.681, 5.995], [7.486, 8.92, 6.582], [1.434, 8.998, 8.546], [0.747, 5.16, 5.482], [6.107, 9.872, 13.256], [3.81, 9.864, 6.121], [10.475, 7.142, 9.717], [7.968, 0.81, 11.019], [7.785, 5.317, 12.34], [1.641, 2.778, 11.391], [7.202, 4.192, 7.532], [10.064, 4.243, 6.144], [7.44, 7.734, 13.856], [3.852, 5.1, 13.259], [5.148, 2.332, 8.885], [7.341, 6.294, 5.933], [0.371, 0.977, 8.749], [3.202, 2.597, 11.42], [2.175, 0.101, 10.47], [2.702, 7.331, 5.61], [9.688, 4.899, 7.595], [8.979, 2.593, 8.569], [5.714, 4.137, 5.517], [2.353, 5.155, 13.75], [3.968, 3.885, 12.106], [8.295, 4.971, 9.813], [9.943, 1.676, 7.617], [4.3, 6.568, 12.511], [5.21, 1.019, 7.898], [3.098, 8.955, 12.4], [10.487, 1.098, 23.217], [8.697, 9.806, 17.395], [3.563, 1.297, 15.604], [1.738, 3.491, 21.201], [3.49, 4.908, 21.682], [1.737, 2.245, 22.789], [8.743, 7.49, 22.792], [10.475, 5.677, 17.568], [6.989, 4.909, 21.681], [8.718, 3.219, 19.041], [5.217, 4.808, 17.628], [8.56, 8.687, 19.13], [10.359, 5.904, 15.651], [3.358, 0.674, 17.385], [5.243, 10.234, 17.526], [8.749, 8.739, 21.209], [10.525, 4.56, 19.449], [1.739, 6.018, 21.402], [10.49, 10.154, 21.695], [1.741, 8.74, 21.208], [1.775, 3.294, 19.004], [9.052, 7.107, 18.006], [10.493, 8.786, 23.171], [3.489, 8.788, 23.165], [8.739, 2.243, 22.787], [3.487, 3.541, 23.157], [1.372, 7.047, 18.109], [6.981, 6.045, 17.928], [10.488, 3.539, 23.162], [5.238, 0.77, 21.398], [10.468, 9.661, 19.509], [1.73, 9.889, 17.531], [7.02, 10.016, 19.511], [3.584, 7.49, 19.221], [5.257, 8.732, 19.009], [3.489, 6.124, 17.686], [5.24, 6.022, 21.394], [1.845, 4.557, 17.412], [6.986, 3.54, 23.153], [3.412, 4.626, 19.572], [3.487, 10.156, 21.691], [7.116, 0.755, 17.381], [3.494, 6.346, 23.21], [7.024, 4.629, 19.588], [8.741, 0.766, 21.402], [0.226, 7.828, 12.424], [3.494, 9.983, 19.527], [3.685, 2.232, 18.663], [3.488, 1.1, 23.213], [6.941, 7.497, 19.397], [1.736, 0.768, 21.404], [5.236, 3.496, 21.198], [6.988, 10.157, 21.69], [10.512, 1.994, 19.476], [6.99, 6.346, 23.209], [8.974, 1.848, 17.471], [8.744, 3.491, 21.2], [8.741, 6.019, 21.398], [10.494, 0.654, 18.002], [5.204, 3.491, 19.115], [5.237, 2.246, 22.783], [5.242, 7.492, 22.788], [10.489, 6.344, 23.214], [10.49, 4.906, 21.686], [6.748, 1.548, 15.721], [1.74, 7.491, 22.793], [1.482, 1.897, 17.422], [6.991, 8.788, 23.162], [3.325, 6.86, 15.933], [5.24, 8.744, 21.206], [6.986, 1.099, 23.211], [1.913, 8.654, 19.124], [1.537, 7.027, 14.673], [8.891, 7.831, 15.584], [0.256, 8.875, 14.71], [10.406, 1.496, 11.071], [7.59, 4.046, 14.764], [5.36, 7.369, 17.503], [3.413, 1.209, 12.424], [6.783, 2.24, 18.737], [5.495, 7.162, 14.963], [8.795, 3.119, 11.41], [1.584, 2.954, 14.913], [7.256, 6.288, 16.037], [5.288, 1.191, 14.019], [5.885, 4.936, 11.164], [6.423, 2.565, 12.447], [8.662, 4.533, 17.57]]}, "run_times": ["melt and quench of 2 cells with the learned potential PET-MAD, 64 runs (160 atoms): 3,443 to 6,582 s each on 4 vCPUs (AMD EPYC, Intel Xeon).", "r²SCAN relaxation, 127 runs (160 atoms): 231 to 2,718 s each on 16 vCPUs (AMD EPYC, Intel Xeon).", "HSE06 single point, 4 runs (160 atoms): 812 to 946 s each on 16 vCPUs (Intel Xeon)."]}